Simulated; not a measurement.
{"formula": "Fe2RhIr6", "space_group": "P-1", "property": "electric field gradients and quadrupole couplings", "method": {"name": "r²SCAN", "program": "dft", "known_error": "These runs use the DFT code's usual PAW data, as the ground state did."}, "notes": ["The gradients are for atoms at rest. Vzz is the tensor's principal value of largest size. A coupling is the size of eQVzz/h, for the isotope's tabulated quadrupole moment Q (Stone, IAEA, INDC(NDS)-0833, 2021). A site's number counts its element's sites in the structure's order.", "Spin–orbit coupling is left out, which can move the gradients at and beside Ir. In our tests it moved some heavy elements' by next to nothing, and Bi's in Bi₂Se₃ by over half.", "The gradients are those of the magnetic state, whose order, uneven filling of the orbitals or slight distortion can give a site a gradient or an asymmetry that the structure's symmetry forbids. Where it makes a site's atoms differ, the largest is given. An NQR line leaves out the hyperfine field of that order, which would split it.", "The remaining notes are on the crystal's structure and ground state.", "r²SCAN puts the magnetic metals Cr, Fe and Co too low in energy beside many of their compounds, so one that has been made can seem unstable, most of all where that element is among its competing phases.", "r²SCAN can give a metal moments that are too large, or that the real one lacks, and can choose the wrong order."], "caution": "Some of these results are doubtful; see the notes after them.", "values": {"sites": {"Fe": {"Vzz_1e21_V_per_m2": -0.58, "asymmetry": 0.82}, "Rh": {"Vzz_1e21_V_per_m2": -3.14, "asymmetry": 0.41}, "Ir1": {"Vzz_1e21_V_per_m2": 3.63, "asymmetry": 0.66, "Vzz_axis": "along its bonds to Fe and Ir", "isotope": "191Ir", "quadrupole_coupling_size_MHz": 71.6, "highest_NQR_line_MHz": 38.3}, "Ir2": {"Vzz_1e21_V_per_m2": 3.17, "asymmetry": 0.86, "Vzz_axis": "at 70° to its shortest bond (to Ir)", "isotope": "191Ir", "quadrupole_coupling_size_MHz": 62.5, "highest_NQR_line_MHz": 34.9}, "Ir3": {"Vzz_1e21_V_per_m2": 4.36, "asymmetry": 0.29, "Vzz_axis": "at 41° to its shortest bond (to Ir)", "isotope": "191Ir", "quadrupole_coupling_size_MHz": 86.0, "highest_NQR_line_MHz": 43.6}}}, "structure": {"cell": {"a": 4.665, "b": 4.682, "c": 6.732, "alpha": 83.37, "beta": 76.52, "gamma": 59.94}, "sites": [["Fe", "2i", 0.4475, 0.6636, 0.6641], ["Rh", "1a", 0, 0, 0], ["Ir", "2i", 0.1128, 0.337, 0.6644], ["Ir", "2i", 0.2222, 0.9999, 0.3363], ["Ir", "2i", 0.3353, 0.3342, 0.9947]], "relaxed_in": "r²SCAN", "starting_structure": "a calculated one from the Alexandria database"}, "ground_state": {"method": "r²SCAN", "program": "dft", "energy_above_hull_meV_per_atom": 63, "magnetic_order": "antiferromagnetic"}, "notes_on_the_results": {"notes": ["By Löwdin's projections in the DFT code, Ir1's d orbitals hold 7.92 electrons, and dxy + dx²−y² − (dxz + dyz)/2 − dz² is +0.01, with z along the axis of Vzz; Ir2's d orbitals hold 7.92 electrons, and dxy + dx²−y² − (dxz + dyz)/2 − dz² is −0.01, with z along the axis of Vzz; Ir3's d orbitals hold 7.89 electrons, and dxy + dx²−y² − (dxz + dyz)/2 − dz² is +0.02, with z along the axis of Vzz. These counts move charge from anions to cations, so they compare only between sites with like neighbours, and to about 0.03 electron. A positive imbalance makes Vzz more positive, but uneven p orbitals, which aren't counted, often outweigh it.", "The gradient at Ir1, Ir2 and Ir3 is less sure than the known error says.", "At Fe and Rh, a coarser mesh of k-points may change the gradient by up to a quarter, or by 0.04 × 10²¹ V/m² where it is small.", "Where the asymmetry is near 1, Vzz's sign and axis say little."]}, "run_times": {"this_property": ["r²SCAN single point with electric field gradients (18 atoms, 784 k-points, spin-polarised): 3.8 min on 60 vCPUs (Intel Xeon).", "r²SCAN single point with electric field gradients on a coarser k-mesh as a check (18 atoms, 396 k-points, spin-polarised): 3.3 min on 16 vCPUs (Intel Xeon).", "r²SCAN single point (18 atoms, 396 k-points, spin-polarised): 2.0 min on 16 vCPUs (AMD EPYC).", "Together these used 5.2 vCPU-hours."]}}